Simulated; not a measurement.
{"step": "Mo(cyclo[C(CHCH3)CHCHCHCHCH])(PhEt)* → Mo(PhEt)* + cyclo[C(CHCH3)CHCHCHCHCH]*", "abbreviations": {"PhEt": "ethylbenzene, C8H10"}, "face": "Mo(111)", "about": "Part of a network of reactions for the thermal atomic layer deposition of Mo on itself. The slab was cut from the crystal at rev-vdW-DF2's lattice (a = 3.149 Å), and is 9.7 Å thick, with its lowest 50% of atoms held. In rev-vdW-DF2 its surface energy is 8% above that of the lowest face that was tried, (110). In rev-vdW-DF2's tests of this slab with Cl, CO and an adatom, a finer k-mesh than the energies' moved an energy of adsorption by up to 0.03 eV (1.5%), a wider cell (where the site was the same) by 0.010 eV (0.6%), and more held layers by 0.06 eV (3.7%), where the percentages are of those energies' mean size.", "method": "Plane-wave PAW DFT in our DFT code. rev-vdW-DF2 made the structures and vibrations, from starts that learned potentials proposed, and r²SCAN+rVV10, optB88-vdW and RPBE are single points on those structures. optB88-vdW is close kin to rev-vdW-DF2, so their agreement shows little, and RPBE has no dispersion, so it binds large fragments too weakly. A star marks what is adsorbed. Each fragment is alone in its cell on a clean face, where a film that grows is crowded and rough. Energies are electronic, with no zero-point energy unless they say so. The slab is Mo108, with its lowest 54 atoms held, in a cell of 1.55 nm² by 27.5 Å, with a dipole correction. Its k-mesh is 2×2 shifted for structures and 2×2 shifted for energies, which are extrapolated from a Gaussian smearing of 0.2 eV. Each energy had a search for lower electronic states. rev-vdW-DF2's also tested for a magnet, and the other methods have spin only where it found one. Wavenumbers are with the slab held still, so by the reduced mass the stretch of a bond to one of its atoms is too low, by up to about half where that atom is much the lighter. Reactants and products are each at their lowest found, and apart, from runs that aren't among those timed here. Atoms count as bonded within 1.22 times the sum of their covalent radii plus 0.1 Å, and hollows of different stacking aren't told apart.", "search": "The learned potential PET-MAD began 32 scans, and refined the lowest, which it also tried at 24 other places. Another learned potential climbed from 32 copies of the lowest tops. DFT tried 2 of the lowest paths, and a lower one may exist. Moves between sites and conformers are taken to be faster than the step. One calculator jumped between all these structures, which is the likely cause of any warning on its trajectory's energy.", "known_errors": ["Against 15 barriers of small molecules on Ru, Rh, Ir and NiAl, derived from measurements (three are those of functionals that match molecular beams, one of them RPBE), the mean absolute error was 0.41 eV (46% of the mean size) in rev-vdW-DF2, 0.50 (55%) in r²SCAN+rVV10, 0.35 (39%) in optB88-vdW and 0.16 (18%) in RPBE. On average rev-vdW-DF2 put the 7 from the gas 0.56 eV (77%) too low, the 5 splittings on the surface 0.29 eV (31%) too low and the 3 recombinations 0.28 eV (22%) too high. In rev-vdW-DF2, 29 differences between them of over 0.2 eV (0.87 on average) were 58% off, and 86% had the right sign. So rev-vdW-DF2 missed our pass mark (0.2 eV and 25%, with differences under 50% off and 85% right in sign). RPBE met it. Trends between faces are barely tested. No measured case had a halogen, a precursor or a large ligand, or was on Mo or a silicide.", "In all 26 whole reactions that were checked against tabulated enthalpies (of metal halides, carbonyls and RuO₄), all four methods put the way from the gaseous precursor to the film too far uphill, by a mean 1.6 to 1.9 eV a molecule (47% to 57% of the mean size). Their spread doesn't show this error, and how it's shared among the steps is unknown.", "A random 162 steps were searched again on PET-MAD alone, about three times as hard and from another seed. In rev-vdW-DF2 its top was over 0.1 eV lower (about 14% of a typical barrier) in 24, and that much higher in 11. Only 10 of the lower ones were converged saddles that lead to the products, and those were at most 0.5 eV lower.", "As a test of the program alone, VASP made r²SCAN+rVV10 single points on the same structures for 1099 steps of smaller fragments without spin. Its barriers differed from our DFT code's by a mean 0.004 eV (0.6% of their mean size), and by at most 0.03."], "outcome": "The top is a saddle that was converged on DFT's forces, with a negative curvature along its mode. DFT relaxations from its two sides gave the structures before and after it. Those could stop at 0.05 eV/Å, so either may be a shelf and no true minimum.", "top_above_the_reactants_eV": {"rev-vdW-DF2": 0.48, "r²SCAN+rVV10": 0.51, "optB88-vdW": 0.43, "RPBE": 0.43, "range": "0.08 eV, 17% of their mean size (0.08 eV without RPBE)"}, "reaction_energy_eV": {"rev-vdW-DF2": -0.32, "r²SCAN+rVV10": -0.33, "optB88-vdW": -0.43, "RPBE": -0.88, "range": "0.56 eV, 114% of their mean size (0.11 eV without RPBE)", "signs": "agree"}, "rates": {"about": "By transition-state theory, at kT/h over the highest in free energy of the top and the two sides, with no tunnelling, diffusion or count of equivalent paths. Where two fragments meet, a constant is per site, and is to be multiplied by both coverages. The adsorbate's atoms vibrate harmonically on a rigid slab, with imaginary modes and those under 50 cm⁻¹ raised to that, which understates the entropy of what is loosely bound.", "°C": [200, 300, 400], "forward": {"rev-vdW-DF2_zero_point_change_to_the_top_eV": -0.01, "rev-vdW-DF2_prefactor_over_the_top_at_300_°C_per_s": "5.2e+12", "log10_rate_constant_per_s": {"rev-vdW-DF2": [7.7, 8.6, 9.2], "r²SCAN+rVV10": [7.4, 8.3, 9.0], "optB88-vdW": [8.2, 9.0, 9.5], "RPBE": [8.2, 9.0, 9.6], "range": [0.8, 0.7, 0.6], "range_without_RPBE": [0.8, 0.7, 0.5]}}, "backward": {"rev-vdW-DF2_zero_point_change_to_the_top_eV": -0.19, "rev-vdW-DF2_prefactor_over_the_top_at_300_°C_per_s": "1.1e+12", "log10_rate_constant_per_s": {"rev-vdW-DF2": [5.5, 6.7, 7.6], "r²SCAN+rVV10": [5.1, 6.4, 7.3], "optB88-vdW": [4.8, 6.1, 7.1], "RPBE": [0.1, 2.2, 3.7], "range": [5.4, 4.5, 3.9], "range_without_RPBE": [0.7, 0.6, 0.5]}}}, "in_rev-vdW-DF2": {"apart": {"Mo(cyclo[C(CHCH3)CHCHCHCHCH])(PhEt)*": "Mo to 7 Mo; C to 1 Mo (×6); C to 2 Mo (×5); H to 1 Mo", "Mo(PhEt)*": "Mo to 7 Mo", "cyclo[C(CHCH3)CHCHCHCHCH]*": "C to 2 Mo; H to 1 Mo; C to 1 Mo (×6)"}, "along_the_path": {"before": {"eV_against_the_top_on_the_structures_mesh": -0.22, "parting_Mo1–C24_Å": 2.49, "bonded": "Mo to 7 Mo; C to 1 Mo (×5); C to 2 Mo (×5); H to 1 Mo"}, "top": {"eV_against_the_top_on_the_structures_mesh": 0.0, "parting_Mo1–C24_Å": 2.95, "bonded": "Mo to 7 Mo; C to 1 Mo (×7); C to 2 Mo (×4); H to 1 Mo"}, "after": {"eV_against_the_top_on_the_structures_mesh": -0.04, "parting_Mo1–C24_Å": 3.31, "bonded": "Mo to 7 Mo; C to 1 Mo (×6); C to 2 Mo (×5); H to 1 Mo"}}, "at_the_top": {"bonds_to_the_slab_Å": {"Mo1–Mo(s)": [2.52, 2.55, 2.72, 2.73, 3.0, 3.05, 3.1], "C9–Mo(s)": [2.43], "C10–Mo(s)": [2.37, 2.58], "C12–Mo(s)": [2.24, 2.42], "H13–Mo(s)": [2.07], "C14–Mo(s)": [2.38, 2.65], "C16–Mo(s)": [2.51], "C24–Mo(s)": [2.37], "C26–Mo(s)": [2.27], "C27–Mo(s)": [2.62], "C31–Mo(s)": [2.27], "C33–Mo(s)": [2.46, 2.54], "C35–Mo(s)": [2.4]}, "own_bonds_Å": {"C2–C6": 1.53, "Mo1–C9": 2.49, "C6–C9": 1.52, "C9–C10": 1.47, "C10–C12": 1.46, "C12–C14": 1.46, "Mo1–C16": 2.46, "C14–C16": 1.46, "Mo1–C18": 2.19, "C9–C18": 1.44, "C16–C18": 1.45, "C20–C24": 1.51, "C24–C26": 1.44, "C26–C27": 1.44, "C27–C29": 1.41, "C29–C31": 1.41, "C31–C33": 1.45, "C26–C35": 1.46, "C33–C35": 1.47}, "bader_charge_e": -1.84, "bader_charges_e": {"Mo1": 0.36, "C2": 0.03, "C6": 0.04, "C9": -0.19, "C10": -0.22, "C12": -0.28, "C14": -0.2, "C16": -0.22, "C18": -0.2, "C20": -0.0, "C24": -0.2, "C26": -0.13, "C27": -0.11, "C29": -0.03, "C31": -0.19, "C33": -0.21, "C35": -0.22}, "work_function_eV": {"clean": 4.27, "with_it": 3.5}, "d_band_centre_of_the_bonded_atoms_when_clean_eV": -0.16, "largest_move_of_a_slab_atom_Å": 0.26, "wavenumbers_cm-1": "38i 52 64 75 104 106 130 136 153 164 179 181 189 195 201 222 230 257 258 309 315 329 338 351 353 412 437 485 509 512 528 552 557 610 627 671 679 700 705 720 733 741 753 763 791 804 837 849 857 891 904 910 949 956 978 991 1006 1011 1020 1036 1067 1069 1100 1107 1121 1137 1183 1206 1248 1252 1269 1296 1297 1311 1320 1326 1338 1353 1355 1365 1375 1376 1398 1412 1434 1442 1444 1446 1448 2531 2687 2787 2796 2899 2940 2944 2954 2988 2991 3008 3012 3016 3017 3033 3037 3057 3065 3080", "structure_Å": "Mo1 0.00 0.00 0.95; C2 -0.19 -3.72 4.13; H3 -0.60 -3.11 4.94; H4 -0.98 -4.38 3.76; H5 0.61 -4.35 4.54; C6 0.36 -2.82 3.01; H7 0.79 -3.50 2.22; H8 1.21 -2.22 3.37; C9 -0.68 -1.89 2.41; C10 -1.83 -2.52 1.74; H11 -1.94 -3.60 1.82; C12 -3.07 -1.78 1.55; H13 -4.00 -2.31 1.95; C14 -3.05 -0.34 1.79; H15 -4.03 0.14 1.87; C16 -1.92 0.28 2.46; H17 -2.09 1.22 2.99; C18 -0.82 -0.55 2.91; H19 -0.20 -0.23 3.75; C20 1.04 3.43 2.53; H21 -0.06 3.41 2.45; H22 1.29 3.86 3.51; H23 1.44 4.13 1.76; C24 1.60 2.03 2.36; H25 1.14 1.31 3.04; C26 3.02 1.82 2.22; C27 3.53 0.49 2.39; H28 2.85 -0.28 2.75; C29 4.92 0.24 2.47; H30 5.28 -0.73 2.82; C31 5.85 1.28 2.25; H32 6.86 1.21 2.67; C33 5.38 2.54 1.71; H34 6.04 3.40 1.80; C35 3.94 2.82 1.69; H36 3.65 3.87 1.91; Mo(s) -0.05 -0.08 -1.61; Mo(s) -0.09 2.50 -0.71; Mo(s) 2.17 -1.38 -0.68; Mo(s) -2.34 -1.41 -0.53; Mo(s) -2.29 1.22 0.16; Mo(s) -0.05 -2.62 0.18; Mo(s) 2.16 1.11 0.24; Mo(s) -4.70 -2.76 0.05; Mo(s) 6.58 1.13 0.11; Mo(s) 4.42 2.47 -0.64"}}, "notes": ["Whatever has over nine atoms other than H is in a wider cell than the rest. Each energy is taken against its own cell's clean slab."], "doubts": ["Some of these results are doubtful; see the notes after them."], "notes_on_the_results": {"doubts": ["Mo(cyclo[C(CHCH3)CHCHCHCHCH])(PhEt)* has a ring that lies on the slab, and holds its Mo by only one carbon, so it's well on the way to splitting."]}, "run_times": ["a search for a fragment's poses with the learned potential PET-MAD (144 atoms): 1,731 s on 16 vCPUs (Intel Xeon).", "a search for a step's saddles with the learned potential PET-MAD (144 atoms): 2,335 s on 16 vCPUs (Intel Xeon).", "rev-vdW-DF2 search for a saddle and its ends in our DFT code, with the learned potential PET-MAD choosing the steps (144 atoms): 3,011 s on 16 vCPUs (Intel Xeon).", "rev-vdW-DF2 relaxation of a slab in our DFT code (108 atoms): 110 s on 16 vCPUs (AMD EPYC).", "rev-vdW-DF2 single point on a slab in our DFT code, with a search for lower electronic states, 3 runs (108 to 144 atoms): 54 to 787 s each on 16 vCPUs (AMD EPYC).", "r²SCAN+rVV10 single point on a slab in our DFT code, with a search for lower electronic states, 2 runs (108 to 144 atoms): 330 to 581 s each on 16 vCPUs (Intel Xeon).", "optB88-vdW single point on a slab in our DFT code, with a search for lower electronic states, 2 runs (108 to 144 atoms): 64 to 138 s each on 16 vCPUs (AMD EPYC).", "RPBE single point on a slab in our DFT code, with a search for lower electronic states, 2 runs (108 to 144 atoms): 70 to 127 s each on 16 vCPUs (AMD EPYC, Intel Xeon).", "searches for saddles and their ends with a learned potential, and not DFT (144 atoms): 29 s on one shared H100.", "rev-vdW-DF2 force constants of an adsorbate by finite differences in our DFT code, 6 runs (144 atoms): 1,392 to 3,533 s each on 16 vCPUs (AMD EPYC, Intel Xeon)."]}